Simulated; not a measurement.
{"formula": "Cu3CrS4", "space_group": "I-42m", "property": "plasma frequency and Fermi velocity", "method": {"name": "r²SCAN", "program": "The DFT code and BoltzTraP2 26.3.1", "known_error": "In our tests on 28 metals, its plasma frequencies missed the measured ones by 13% in the median and were mostly too high, most of all in the magnets Fe and FeSn, at 1.7 and 2.6 times the measured."}, "notes": ["BoltzTraP2 interpolated the bands from 330 irreducible k-points. The sums over the Fermi surface are at 300 K, without spin–orbit coupling. The plasma frequency is Drude's, unscreened. All electrons are taken to have one mean free path λ, which isn't calculated. Correlations that make electrons heavier are left out.", "These are the figures of the magnetic order that is given, and can change much with that order.", "The remaining notes are on the crystal's structure and ground state.", "Without a U, r²SCAN can turn an insulating sulfide or selenide with moments into a metal, as r²SCAN did GaV₄S₈ in our tests, though most such metals had no gap in HSE06 either.", "r²SCAN can give a metal moments that are too large, or that the real one lacks, and can choose the wrong order."], "values": {"plasma_frequency_eV": 2.02, "rms_fermi_velocity_1e5_m_per_s": 2.45, "resistivity_times_mean_free_path_1e-16_ohm_m2": 31.5, "lowest_plasma_frequency_eV": 1.53, "highest_plasma_frequency_eV": 2.23, "resistivity_times_mean_free_path_along_best_axis_1e-16_ohm_m2": 26.5, "resistivity_times_mean_free_path_along_worst_axis_1e-16_ohm_m2": 50.4, "spin_polarisation_of_current_percent": 100}, "structure": {"cell": {"a": 5.22, "c": 10.332}, "sites": [["Cu", "2a", 0, 0, 0], ["Cu", "4d", 0, 0.5, 0.25], ["Cr", "2b", 0, 0, 0.5], ["S", "8i", 0.2432, 0.2432, 0.3773]], "relaxed_in": "r²SCAN", "starting_structure": "a calculated one from the Alexandria database"}, "ground_state": {"method": "r²SCAN", "program": "dft", "energy_above_hull_meV_per_atom": 55, "magnetic_order": "ferromagnetic"}, "notes_on_the_results": {"notes": ["The plasma frequency is 2.23 eV in the ab plane and 1.53 along c, with a root mean square of 2.02.", "The resistivity times λ is 26.5 × 10⁻¹⁶ Ω m² in the ab plane and 50.4 along c, with a harmonic mean of 31.5.", "The mean plasma frequency is 2.02 eV for the majority spin and 0.10 eV for the minority spin, which add in squares. In these sums the two spins have 0.45 and 0.01 states per eV and atom, with root-mean-square velocities of 2.47 and 0.91 × 10⁵ m/s. With one relaxation time, the current's spin polarisation is 100%, in favour of the majority spin.", "The remaining notes are on the crystal's structure and ground state.", "Another structure of this formula, one built by analogy with a form of Cu₃VS₄, in space group P-43m, lies 9 meV per atom below the crystal."]}, "run_times": {"this_property": ["r²SCAN single point with band energies, 5 runs (8 atoms, 784 k-points, spin-polarised): from 16 s (bands at 66 k-points) to 50 s (bands at 320 k-points) on 16 vCPUs (Intel Xeon), summing to 2.3 min.", "BoltzTraP2, band interpolation and Boltzmann transport, 3 runs (8 atoms, 7 bands): from 3 s (66 irreducible k-points) to 4 s (330 irreducible k-points) on 4 vCPUs, summing to 11 s.", "Together these used 38 vCPU-minutes."]}}